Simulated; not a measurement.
{"formula": "Ta2VMn3", "space_group": "P4/mmm", "property": "Bader charges", "method": {"name": "r²SCAN, with Bader's analysis of the density", "program": "our DFT code", "known_error": "In our tests on over 100 crystals, our DFT code's and VASP's mean charges of an element differed by 0.01 e in the median, and by about 0.3 e at most, in perchlorates, where our DFT code's match a calculation with all the electrons."}, "notes": ["A Bader charge is not an oxidation state: in a salt it's usually smaller, and in an alloy it also counts how the atoms share the space.", "Our own script averages the atoms' charges, and gives any maximum of the density on a bond between two like atoms of a non-metal or metalloid to those atoms.", "Electrons between the atoms, as in an electride, count as an atom's unless the density has a maximum there.", "The values leave out spin–orbit coupling."], "values": {"mean_charges_e": {"Ta": 0.72, "V": 0.83, "Mn": -0.75}, "mean_basin_volumes_Å3": {"Ta": 14.2, "V": 10.4, "Mn": 13.7}}, "structure": {"cell": {"a": 2.989, "c": 8.956}, "sites": [["Ta", "2g", 0, 0, 0.3285], ["V", "1a", 0, 0, 0], ["Mn", "1d", 0.5, 0.5, 0.5], ["Mn", "2h", 0.5, 0.5, 0.1562]], "relaxed_in": "r²SCAN", "starting_structure": "a calculated one from the Alexandria database"}, "ground_state": {"method": "r²SCAN", "program": "our DFT code", "energy_above_hull_meV_per_atom": 68, "magnetic_order": "none"}, "run_times": {"this_property": ["Our DFT code, r²SCAN single point with Bader charges (6 atoms, 1,152 k-points): 12 s on 4 vCPUs (AMD EPYC)."]}}